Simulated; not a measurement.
{"formula": "Y2(CN2)3", "space_group": "C2/m", "property": "point defect", "of": {"defect": "interstitial N"}, "method": {"name": "HSE06 supercell at one k-point, with the atoms held where r²SCAN left them after a search in PBEsol, and corrected for its size", "program": "VASP 6.6.1, with our DFT code for the band gap and the permittivities, and pydefect 0.10.1 for the correction", "known_error": "This sort of defect wasn't checked systematically, but donors' levels deeper than 0.1 eV were 0.3 eV from measured ones on average, and anion vacancies' 0.5 eV."}, "notes": ["Charges from +3 to −3 were calculated, in a supercell of 66 atoms whose images lie 10.1 Å apart. There, at one mean-value k-point, away from Γ, VASP relaxed 23 defect structures with PBEsol, and then, with r²SCAN, the best at each charge that the defect held. A relaxation stops, often at its first step in the second functional, once it is predicted to gain under 4 meV more in the first or 8 meV in the second, and that gain is counted. One that runs out of steps may have up to 50 meV left. The size correction (after Kumagai and Oba) uses a static permittivity of 7.9 to 15.9 by axis.", "Each charge's spin was chosen in PBEsol, at a k-point that splits degenerate levels, so a higher one may be the true one. Only its likeliest places were calculated, so a lower one may have been missed. Only the nearest neighbours are listed, so longer bonds may be left out.", "The remaining notes are on the crystal's structure and ground state.", "The gap in r²SCAN is typically 20 to 30% too narrow, by our tests."], "caution": "Some of these results are doubtful; see the notes after them.", "values": {"host_band_gap_eV": 3.57, "stable_charges": [2, 1, 0, -1, -3], "transition_levels": [{"charges": "+2/+1", "above_valence_band_eV": 0.34, "below_conduction_band_eV": 3.23}, {"charges": "+1/0", "above_valence_band_eV": 1.44, "below_conduction_band_eV": 2.13}, {"charges": "0/-1", "above_valence_band_eV": 2.06, "below_conduction_band_eV": 1.51}, {"charges": "-1/-3", "above_valence_band_eV": 2.98, "below_conduction_band_eV": 0.59}]}, "structure": {"cell": {"a": 14.299, "b": 3.779, "c": 5.22, "beta": 95.95}, "sites": [["Y", "4i", 0.1342, 0, 0.5704], ["C", "2a", 0, 0, 0], ["C", "4i", 0.3284, 0, 0.9057], ["N", "4i", 0.0118, 0, 0.2354], ["N", "4i", 0.31, 0, 0.6682], ["N", "4i", 0.3434, 0, 0.1377]], "relaxed_in": "r²SCAN", "starting_structure": "a calculated one from the Materials Cloud three-dimensional crystals database, as copied in the data set Massive Atomic Diversity"}, "ground_state": {"method": "r²SCAN", "program": "our DFT code", "energy_above_hull_meV_per_atom": 0, "magnetic_order": "none"}, "notes_on_the_results": {"notes": ["VASP then ran HSE06 on seven of the defect's structures and on the perfect cell, with the atoms held. Those are the states that were stable in r²SCAN or might become so, and the hybrid hasn't tested any other charge. The valence-band top is the perfect cell's highest level, moved by r²SCAN's step from its k-point to the true top, and the gap of 3.6 eV is HSE06's by our DFT code.", "As the Fermi level rises through the gap, the defect's charge goes from +2 to +1, then 0, then −1, then −3. (+2/+1) lies 0.34 eV above the valence-band top and 3.23 eV below the conduction-band bottom. (+1/0) lies 1.44 eV above the valence-band top and 2.13 eV below the conduction-band bottom. (0/−1) lies 2.06 eV above the valence-band top and 1.51 eV below the conduction-band bottom. (−1/−3) lies 2.98 eV above the valence-band top and 0.59 eV below the conduction-band bottom. It takes more than one electron at once (negative U), and there the charge −2 lies 0.23 eV higher.", "Counting from the valence-band top, the study from r²SCAN's energies, in the same gap, has (+2/+1) at 0.27 eV; (+1/0) at 1.20 eV; (0/−1) at 2.01 eV; (−1/−3) at 2.95 eV.", "At a charge of −3, it has 1 C at 1.32 Å. At a charge of −1, it has 1 N at 1.44 Å. At a charge of 0, with one unpaired electron and 73% of the atoms' spin on one N, it has 1 N at 1.38 Å. At a charge of +1, it has 2 N at 1.46 Å. At a charge of +2, with one unpaired electron and 56% of the atoms' spin on one N, it has 2 N at 1.38 Å.", "In the study in r²SCAN, the last hole at a charge of +2 is bound hardly more deeply, if at all, than one that traps itself in the perfect crystal, which gains 0.38 eV with its self-interaction avoided. So it may belong or pass to the host, and that charge may not be stable. HSE06 often makes so wide a gap too narrow, by a few tenths of an eV or, in the widest, by over 2 eV, so levels may lie further from one edge or both than is given, and one just inside the true gap may be missed."]}, "run_times": {"this_property": ["Our DFT code, r²SCAN single point (11 atoms, 72 k-points): 6 s on 4 vCPUs (Intel Xeon).", "Our DFT code, HSE06 single point with band energies (11 atoms, 72 k-points, bands at 3 k-points): 37 s on 16 vCPUs (AMD EPYC).", "Our DFT code, r²SCAN single point with band energies (11 atoms, 162 k-points, bands at 4 k-points): 8 s on 4 vCPUs (AMD EPYC).", "Our DFT code, r²SCAN DFPT Γ-point phonons, permittivity and Born charges with their ground state (11 atoms, 135 k-points, further k-points of its own for the field's response): 19 s on 16 vCPUs (AMD EPYC).", "pydefect, finite-size charge corrections, 34 runs: 1 to 3 s each on 4 vCPUs, summing to 73 s.", "Its runs, timed or not, include those on the perfect crystal, and the semilocal search for the defect's structures."]}}